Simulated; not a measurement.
{"formula": "MgMnPd2", "space_group": "P4/mmm", "property": "magnetocrystalline anisotropy and orbital moments", "method": {"name": "r²SCAN with spin–orbit coupling, in the projected form, by second variation, summed by tetrahedra", "program": "dft", "known_error": "On 20 ferromagnetic metals in our tests, given their measured structures and orders, it had the measured easy direction for 16 and the anisotropy constant within a factor of two for 10, but another order can reverse its sign. r²SCAN has no unique form for spins that can tilt. On 60 random magnets with small cells, in the DFT code but with smearing, older PAW data and coarser k-meshes, the spin–orbit part in its multicollinear form, which we trust less, differed from the projected form's by a median of 21%, and had the other sign for 6. In the projected form, second variation came within 10% of self-consistent runs for 56 of the 58 of those that had both."}, "notes": ["The anisotropy is for 0 K, and includes the dipolar energy. We haven't tested the orbital moments against measurements.", "The remaining notes are on the crystal's structure and ground state.", "r²SCAN can give a metal moments that are too large, or that the real one lacks, and can choose the wrong order."], "structure": {"cell": {"a": 4.541, "c": 2.962}, "sites": [["Mg", "1a", 0, 0, 0], ["Mn", "1c", 0.5, 0.5, 0], ["Pd", "2e", 0, 0.5, 0.5]], "relaxed_in": "r²SCAN", "starting_structure": "a calculated one from the Open Quantum Materials Database"}, "values": {"anisotropy_constant_MJ_per_m3": 0.47, "anisotropy_energy_meV_per_magnetic_atom": 0.18, "easy_axis": "c", "direction_is_clear_of_the_k_point_error": true, "orbital_moments_μB": {"spins along c": {"Mn": 0.008}, "spins along [1 −1 0]": {"Mn": 0.01}}}, "ground_state": {"method": "r²SCAN", "program": "dft", "energy_above_hull_meV_per_atom": 21, "magnetic_order": "antiferromagnetic"}, "notes_on_the_results": {"notes": ["In the calculated order, spins are opposed in all of the Mn–Mn pairs at 2.96 Å. The real crystal's pattern can be another.", "Spin–orbit coupling is added to the collinear state by second variation. In r²SCAN the spin moments within atomic spheres are Mn ±4.20 μB.", "The easiest direction is c. Spins along [1 −1 0] cost 0.178 meV per magnetic atom more, and along [110], the hardest, 0.178. The barrier between the first two is K = 0.47 MJ/m³, to within about 0.02 from the k-points and how they are summed.", "In meV per magnetic atom, the energy along [1 −1 0] less that along c is made of +0.266 from spin–orbit coupling in second variation with smearing, +0.003 from removing the smearing and −0.090 from the dipolar fields between the atoms (without a sample's shape). Half the change in each element's spin–orbit energy is Mg −0.002, Mn +0.022, Pd +0.240. That splits what two elements cause together equally between them, and would add up to the first part if second order were exact.", "Orbital moments are means over a site's atoms, projected on orthogonalised (Löwdin) atomic orbitals, in second variation, and positive where parallel to the atom's spin.", "The dipolar part is summed over the spin density of the run without spin–orbit coupling. It leaves out each atom's field on itself, taking an atom to be all the points that lie nearest to it. With touching spheres as the atoms, it would be −0.091 meV per magnetic atom, in place of −0.090.", "In its projected form, r²SCAN sees the spin density only along the direction that is being tested, so a tilt of the spins away from that direction has no exchange field.", "The finest k-mesh has 2,744 points. The directions' energies are summed on it by tetrahedra, which have no smearing but converge more slowly with the k-mesh. The density, the spin and orbital moments and the elements' shares have a Gaussian smearing of 0.1 eV. The PAW data and the cutoff, of 528 eV, are the defaults of the DFT code.", "The remaining notes are on the crystal's structure and ground state.", "The crystal's relaxation began in space group Cmmm with 4 atoms in the primitive cell, and ended within 0.03 Å of the higher symmetry of space group P4/mmm."]}, "run_times": {"this_property": ["r²SCAN single point (8 atoms, 7×7×7 k-mesh, spin-polarised): 47 s on 4 vCPUs (Intel Xeon).", "NumPy and SciPy, dipolar sum over the spin density: 8 s on 4 vCPUs (Intel Xeon).", "r²SCAN single point with force-theorem magnetic anisotropy, continued from the converged state (8 atoms, 7×7×7 k-mesh, 14×14×14 k-mesh for the non-self-consistent bands, spin-polarised): 7.4 min on 4 vCPUs (Intel Xeon).", "Together these used 33 vCPU-minutes."]}}